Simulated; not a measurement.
{"formula": "Zr2Zn2In", "space_group": "P4/mbm", "property": "electric field gradients and quadrupole couplings", "method": {"name": "r²SCAN", "program": "dft", "known_error": "In our tests on 74 crystals, 83 quadrupole couplings of various elements lay typically 10% from the measured ones, and within 25% four times in five, though small ones can be far off."}, "notes": ["The gradients are for atoms at rest. Vzz is the tensor's principal value of largest size. A coupling is the size of eQVzz/h, for the isotope's tabulated quadrupole moment Q (Stone, IAEA, INDC(NDS)-0833, 2021).", "Spin–orbit coupling is left out, which can move the gradients at and beside In. In our tests it moved some heavy elements' by next to nothing, and Bi's in Bi₂Se₃ by over half."], "caution": "Some of these results are doubtful; see the notes after them.", "values": {"sites": {"Zr": {"Vzz_1e21_V_per_m2": 9.73, "asymmetry": 0.04, "isotope": "91Zr", "quadrupole_coupling_size_MHz": 41.4, "highest_NQR_line_MHz": 12.4}, "Zn": {"Vzz_1e21_V_per_m2": -2.19, "asymmetry": 0.8, "isotope": "67Zn", "quadrupole_coupling_size_MHz": 6.46, "highest_NQR_line_MHz": 1.77}, "In": {"Vzz_1e21_V_per_m2": 5.66, "asymmetry": 0.0, "Vzz_axis": "along c", "isotope": "115In", "quadrupole_coupling_size_MHz": 106, "highest_NQR_line_MHz": 17.6}}}, "structure": {"cell": {"a": 7.374, "c": 3.488}, "sites": [["Zr", "4g", 0.1774, 0.6774, 0], ["Zn", "4h", 0.3814, 0.8814, 0.5], ["In", "2b", 0, 0, 0.5]], "relaxed_in": "r²SCAN", "starting_structure": "a calculated one from the Alexandria database"}, "ground_state": {"method": "r²SCAN", "program": "dft", "energy_above_hull_meV_per_atom": 47, "magnetic_order": "none"}, "notes_on_the_results": {"notes": ["By Löwdin's projections, In's p orbital along the axis of Vzz holds 0.80 electrons, and the two across it 0.99 each on average. These counts move charge from anions to cations, so they compare only between sites with like neighbours, and to about 0.03 electron. In our tests an imbalance of under 0.2 electron followed the gradient poorly.", "At Zr and Zn, a coarser mesh of k-points may change the gradient by up to a quarter, or by 0.04 × 10²¹ V/m² where it is small.", "The remaining notes are on the crystal's structure and ground state.", "Started from a learned potential's guess instead, DFT relaxes the crystal into another form, with space group P4/mbm and 19.07 Å³ per atom, which is 22 meV per atom lower.", "The crystal lies 47 meV per atom above another structure of this formula, one from OQMD in space group Cmmm."]}, "run_times": {"this_property": ["r²SCAN single point with electric field gradients (10 atoms, 2,106 k-points): 16 s on 16 vCPUs (Intel Xeon).", "r²SCAN single point with electric field gradients (10 atoms, 980 k-points): 36 s on 4 vCPUs (Intel Xeon).", "r²SCAN single point (10 atoms, 448 k-points): 32 s on 4 vCPUs (Intel Xeon).", "Together these used 8.8 vCPU-minutes."]}}